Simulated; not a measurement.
{"formula": "Na4PdP2S8", "space_group": "P-1", "property": "electric field gradients and quadrupole couplings", "method": {"name": "r²SCAN", "program": "dft", "known_error": "In our tests on 74 crystals, 83 quadrupole couplings of various elements lay typically 10% from the measured ones, and within 25% four times in five, though small ones can be far off."}, "notes": ["The gradients are for atoms at rest. Vzz is the tensor's principal value of largest size. A coupling is the size of eQVzz/h, for the isotope's tabulated quadrupole moment Q (Stone, IAEA, INDC(NDS)-0833, 2021). A site's number counts its element's sites in the structure's order.", "The remaining notes are on the crystal's structure and ground state.", "The gap in r²SCAN is typically 20 to 30% too narrow, by our tests."], "caution": "Some of these results are doubtful; see the notes after them.", "values": {"sites": {"Na1": {"Vzz_1e21_V_per_m2": -0.8, "asymmetry": 0.49, "Vzz_axis": "towards a neighbouring S", "isotope": "23Na", "quadrupole_coupling_size_MHz": 2.01, "highest_NQR_line_MHz": 1.05}, "Na2": {"Vzz_1e21_V_per_m2": -0.185, "asymmetry": 0.85, "Vzz_axis": "towards a neighbouring S", "isotope": "23Na", "quadrupole_coupling_size_MHz": 0.466, "highest_NQR_line_MHz": 0.259}, "Pd": {"Vzz_1e21_V_per_m2": null}, "P": {"Vzz_1e21_V_per_m2": 1.8, "asymmetry": 0.4}, "S1": {"Vzz_1e21_V_per_m2": -17.0, "asymmetry": 0.82, "isotope": "33S", "quadrupole_coupling_size_MHz": 28.5, "highest_NQR_line_MHz": 15.8}, "S2": {"Vzz_1e21_V_per_m2": 19.1, "asymmetry": 0.14, "isotope": "33S", "quadrupole_coupling_size_MHz": 32.0, "highest_NQR_line_MHz": 16.1}, "S3": {"Vzz_1e21_V_per_m2": 18.1, "asymmetry": 0.2, "isotope": "33S", "quadrupole_coupling_size_MHz": 30.4, "highest_NQR_line_MHz": 15.3}, "S4": {"Vzz_1e21_V_per_m2": -15.2, "asymmetry": 0.98, "isotope": "33S", "quadrupole_coupling_size_MHz": 25.5, "highest_NQR_line_MHz": 14.6}}}, "structure": {"cell": {"a": 5.997, "b": 6.96, "c": 8.129, "alpha": 89.21, "beta": 87.77, "gamma": 88.42}, "sites": [["Na", "2i", 0.2514, 0.8288, 0.5532], ["Na", "2i", 0.2602, 0.398, 0.1379], ["Pd", "1a", 0, 0, 0], ["P", "2i", 0.1848, 0.2807, 0.7247], ["S", "2i", 0.1406, 0.7952, 0.2087], ["S", "2i", 0.2449, 0.5475, 0.8061], ["S", "2i", 0.2539, 0.2372, 0.4832], ["S", "2i", 0.3412, 0.0728, 0.8686]], "relaxed_in": "r²SCAN", "starting_structure": "a calculated one from the Open Quantum Materials Database"}, "ground_state": {"method": "r²SCAN", "program": "dft", "energy_above_hull_meV_per_atom": 0, "magnetic_order": "none"}, "notes_on_the_results": {"notes": ["In 10²¹ V/m², Vzz comes out as −10.4 (asymmetry 0.37) at Pd. That isn't given as a value, since it's what is left of large parts that cancel, on which our codes have disagreed.", "Where the asymmetry is near 1, Vzz's sign and axis say little."]}, "run_times": {"this_property": ["r²SCAN single point with electric field gradients (15 atoms, 120 k-points): 5 s on 16 vCPUs (AMD EPYC)."]}}